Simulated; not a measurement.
{"formula": "Mg2Sn", "space_group": "Fm-3m", "property": "the electronic and static permittivities, Born charges and optical vibrations at Γ", "method": {"name": "the dielectric response, starting from the crystal as relaxed in r²SCAN+D4", "program": "our DFT code", "run_in": "r²SCAN+D4", "as_run": ["Our DFT code calculated the response to a field by perturbation theory in r²SCAN, and the vibrations at Γ from displacements in r²SCAN+D4, for the relaxed crystal."], "by_quantity": ["birefringence: r²SCAN, of the electrons alone, at long wavelengths; in size", "electronic permittivity: r²SCAN", "refractive index: r²SCAN, of the electrons alone, at long wavelengths"], "in_general": "Perturbation theory gives the electronic permittivity and, except in most magnets, the Born charges. Where it can't take the ground state's functional, another stands in. Harmonic vibrations give the ions' part. Against measurements, r²SCAN's electronic permittivity was typically 5% off (HSE06's 2%), at worst 31% high or 66% low, and the top frequency 3%. Across 120 crystals, r²SCAN's static permittivity was typically 4% off below 20, and 21% above. Our DFT code gives the electrons' response and force constants. A repeat uses VASP. Our own scripts take slopes where runs give only forces or Berry phases, impose symmetry and sum rules, find the modes, and apply Gonze and Lee's formulas."}, "notes": ["Our DFT code calculated the response to a field by perturbation theory in r²SCAN, and the vibrations at Γ from displacements in r²SCAN+D4, for the relaxed crystal."], "values": {"electronic_permittivity": "15.01 (in r²SCAN)", "static_permittivity": 21.6, "refractive_index": "3.874 (in r²SCAN)", "birefringence": "0 (in r²SCAN)", "lowest_optical_vibration_at_Γ_in_cm⁻¹": 197, "highest_vibration_at_Γ_without_the_longitudinal_shift_in_cm⁻¹": 228, "highest_vibration_at_Γ_with_the_longitudinal_shift_in_cm⁻¹": 236}, "structure": {"cell": {"a": 6.737}, "sites": [["Mg", "8c", 0.25, 0.25, 0.25], ["Sn", "4a", 0, 0, 0]], "relaxed_in": "r²SCAN+D4", "starting_structure": "a measured one from the Crystallography Open Database"}, "notes_on_the_results": {"notes": ["Electronic permittivity ε∞, with the ions held: 15.01. Well below the gap and above the vibrations, the mean gives a refractive index of 3.874.", "Born charges in e, as means over directions: Mg +1.85, Sn −3.71.", "Static permittivity, with the ions free and the cell held: 21.6. The ions' part comes from the vibration at 197 cm⁻¹, whose kinetic energy is 71% Mg and 29% Sn.", "Optical vibrations at Γ, without the longitudinal shift, in cm⁻¹: 197* (×3), 228 (×3). Those marked * are infrared-active. The lowest one's kinetic energy is 71% Mg and 29% Sn, and the highest one's 100% Mg. With the field that a long polar wave brings, the highest frequency in any direction is 236 cm⁻¹, and that vibration's kinetic energy is 71% Mg and 29% Sn."]}, "run_times": {"this_calculation": ["Our DFT code, r²SCAN+D4 finite-difference Γ-point phonons with their ground state (3 atoms, 6×6×6 k-mesh): 7 s on 4 vCPUs (AMD EPYC).", "Our DFT code, r²SCAN DFPT permittivity and Born charges with their ground state (3 atoms, 6×6×6 k-mesh, 10×10×10 non-uniform k-mesh for the field's response in a reduced basis): 45 s on 4 vCPUs (AMD EPYC).", "Together these used 3.5 vCPU-minutes."]}}